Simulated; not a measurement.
{"formula": "LaIrAs", "space_group": "I4_1md", "property": "surface energy and work function", "of": {"face": "(0 0 1)", "terminations": ["half a plane of La, with As at 1.18 Å beneath it as cut", "half a plane of La, with Ir at 1.29 Å beneath it as cut"]}, "method": {"name": "r²SCAN on a slab", "program": "dft", "known_error": "In our r²SCAN tests, work functions were 0.2 eV too low on average and up to 0.7 (37 faces of 16 crystals), and five elements' mean surface energies within 21% of measurement; compounds' are untested."}, "notes": ["The surface stress is rough: in our test on one face of a metal, it went from 0.8 to 1.9 N/m with the mesh and the thickness.", "The cut leaves half of one plane on each side, and a face that ends in a whole plane can have very different values.", "The cut breaks 16.8 La–As (3.21 to 3.31 Å), 16.8 La–Ir (3.22 to 3.25 Å) and 5.6 Ir–As (2.47 Å) bonds per nm², for the two new faces together.", "The slab's two sides differ, so its energy and stress are their means, and any pair of numbers is in the order of the terminations.", "The slab is bare and stoichiometric. A learned potential (PET-OMat) chose its cut and starting positions, from which r²SCAN relaxed it, with its middle held. A reconstruction may have been missed, and no other thickness was tried.", "The values leave out spin–orbit coupling."], "values": {"mean_surface_energy_J_per_m2": 1.47, "work_function_eV": [2.4, 2.46], "mean_tensile_surface_stress_averaged_over_directions_N_per_m": -0.6, "outer_atoms_move_out_from_slab_middle_A": [{"La": -0.5}, {"La": -0.43}]}, "structure": {"cell": {"a": 4.225, "c": 14.901}, "sites": [["La", "4a", 0, 0, 0], ["Ir", "4a", 0, 0, 0.4135], ["As", "4a", 0, 0, 0.5792]], "relaxed_in": "r²SCAN", "starting_structure": "a calculated one from the Materials Project", "slab": {"atoms": 24, "thickness_A": 14.9, "surface_cell": {"a": 4.22, "b": 8.45, "gamma": 90.0}}}, "ground_state": {"method": "r²SCAN", "program": "dft", "energy_above_hull_meV_per_atom": 56, "magnetic_order": "none"}, "notes_on_the_results": {"notes": ["Another cut of this face gives 1.47 J/m², as the mean of its two sides."]}, "run_times": {"this_property": ["The learned potential PET-OMat, first guess at the structure, which DFT may not use (6 atoms): 9 s on 4 vCPUs (Intel Xeon).", "The learned potential PET-OMat, screening and relaxations of candidate slabs, 3 runs (at most 112 atoms): from 24 s (1 face) to 2.2 min (12 faces) on 16 vCPUs (AMD EPYC), summing to 3.2 min.", "r²SCAN relaxation in a fixed cell, 4 runs (cell with vacuum): from 24 s (12 atoms, 81 k-points, 5 steps) to 2.0 min (24 atoms, 45 k-points, 8 steps) on 16 vCPUs (AMD EPYC), summing to 5.0 min.", "r²SCAN single point, 5 runs: from 20 s (12 atoms, 169 k-points, cell with vacuum) to 97 s (24 atoms, 91 k-points, cell with vacuum) on 16 vCPUs (AMD EPYC), summing to 4.7 min.", "r²SCAN single point, 3 runs (6 atoms): from 94 s (1,521 k-points) to 2.7 min (1,680 k-points) on 4 vCPUs (AMD EPYC), summing to 6.7 min.", "Together these used 3.9 vCPU-hours.", "These runs were for 4 cuts of its faces together."]}}